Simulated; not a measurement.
{"formula": "Sc6NiIn2", "space_group": "P-62m", "property": "orbital make-up of the electronic states", "method": {"name": "r²SCAN, with Löwdin's projections of the states", "program": "our DFT code", "known_error": "In our tests on 61 crystals, our DFT code and VASP agreed within 0.05 eV on a centre and 1 point on a share nine times in ten, but another choice of orbitals often changes a share by 10 to 60% of itself, and typically moves a centre by 0.1 eV, or by 0.3 for an early metal's d and 0.7 for a metal's p."}, "notes": ["Our DFT code projects the states on free atoms' orbitals, made orthogonal by Löwdin's method, and our own script averages over energy, so counts and shares are approximate.", "A shell's centre is the mean energy of the middle 80% of its filled states, over all its element's atoms, and its marks are the means around their 10% and 90% points. Its count includes its share of the bonds, so a formally empty shell has one too.", "Energies are from the Fermi level, and states are counted down to −12 eV, or −17 for Sc 3d, In 5s and In 5p. A shell may have gaps between its marks, so its centre is a mean and needn't be a level. Weight in a distant band can pull a mark far out, and the centre too.", "Densities of states are of both spins, and are converged to about 5%, except beside narrow peaks and in dips. Those at the Fermi level are averaged over about 0.1 eV, so beside a steep edge they take in its tail.", "The rest of the states lies in shells that aren't named, such as most elements' outer s, or in no orbital, as between the atoms. Most metals' empty p shells aren't projected on, so their neighbours' counts and shares take in part of that weight.", "The d shell of Sc is wide enough to take in part of the neighbours' states, so its weight in the filled states and at the Fermi level can be too high.", "These states are calculated without spin–orbit coupling, which would split In 5p.", "The remaining notes are on the crystal's structure and ground state.", "r²SCAN can give a metal moments that are too large, or that the real one lacks, and can choose the wrong order."], "values": {"filled_shells": {"Sc 3d": {"electrons_per_atom": 1.8, "centre_eV": -1.27, "lower_mark_eV": -3.4, "upper_mark_eV": -0.2}, "Ni 3d": {"electrons_per_atom": 8.8, "centre_eV": -2.24, "lower_mark_eV": -2.7, "upper_mark_eV": -1.6}, "In 5s": {"electrons_per_atom": 1.3, "centre_eV": -5.73, "lower_mark_eV": -7.1, "upper_mark_eV": -2.9}, "In 5p": {"electrons_per_atom": 2.8, "centre_eV": -1.87, "lower_mark_eV": -4.3, "upper_mark_eV": -0.6}}, "states_at_the_fermi_level_per_eV_per_atom": 0.67, "mean_states_per_eV_per_atom_in_ranges_from_the_fermi_level": {"−1.5 to 0 eV": 0.85, "−0.3 to 0 eV": 0.65, "0 to 0.3 eV": 0.68, "0 to 1.5 eV": 1.06}, "shares_at_the_fermi_level_percent": {"Sc 3d": 77, "In 5p": 8, "Ni 3d": 4, "the rest": 10}, "states_at_the_fermi_level_per_eV_per_atom_of_its_element": {"Sc 3d": 0.77, "Ni 3d": 0.23, "In 5s": 0.015, "In 5p": 0.25}}, "structure": {"cell": {"a": 8.139, "c": 3.482}, "sites": [["Sc", "3f", 0.3924, 0, 0], ["Sc", "3g", 0.7618, 0, 0.5], ["Ni", "1a", 0, 0, 0], ["In", "2d", "1/3", "2/3", 0.5]], "relaxed_in": "r²SCAN", "starting_structure": "a calculated one from the Alexandria database"}, "ground_state": {"method": "r²SCAN", "program": "our DFT code", "energy_above_hull_meV_per_atom": 11, "magnetic_order": "ferromagnetic"}, "notes_on_the_results": {"notes": ["Within 1.5 eV of the Fermi level the density of states, per eV and atom and averaged over about 0.1 eV, is highest (1.42) at +0.80 eV. Within 1.5 eV of the Fermi level it is lowest (0.62) at −0.15 eV."]}, "run_times": {"this_property": ["Our DFT code, r²SCAN single point with density of states (9 atoms, 250 k-points, 1,900-point k-mesh for the density of states, spin-polarised): 90 s on 16 vCPUs (Intel Xeon)."]}}